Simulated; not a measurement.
{"material": "amorphous SiO₂/largely crystalline HfO₂ with an oxide layer of 75% Pr and 25% P", "family": "dipole layers between amorphous silica and largely crystalline hafnia", "design": {"dopant": "Pr", "codopant": "P", "share": 25}, "added_cations_1e14_per_cm2": {"P": 1.81, "Pr": 5.44}, "method": "Learned potentials made this structure. NEP89 quenched the two films, and PET-MAD relaxed them, and then, with every mass set to 25 u, melted the middle of the stack at 5000 K, held it at 3200 K for 4.5 ps, cooled it to 1400 K in 9 ps and then to 100 K, and relaxed it. r²SCAN in our DFT code at 500 eV (PAW, Γ point, dipole correction) then relaxed it for up to 12 steps, towards 0.12 eV/Å. Atoms tagged 0 stayed where the potentials put them, and those tagged 2 moved as one body. The undoped stacks' and crystalline oxides' values were calculated beforehand in our DFT code, with the same PAW files. A threshold shift is the vacuum step of a blank, which is the same stack with a layer of HfO₂, less this stack's. The learned potential is poor for open 4f shells, so it melted La in place of Pr, and only the DFT relaxation tells the two apart. There Pr is trivalent, with its 4f electrons held in the core, so their levels are left out of the gap. In trials with P alone, no chain of bonds joined the silica to the hafnia in 3 of 16 cells. The shift of such a cell is that of two separate faces with the oxide between them, and not of a bonded gate stack.", "check_against_measurements": "This method missed its check: for six elements, differences between mean shifts were 0.32 V off, where 0.25 was allowed and predicting no change gives 0.44. That supports a large change's direction, and not its size. The other quantities are unchecked. No measured shift was compared for P. No measured shift was compared for Pr.", "limits": "There is no silicon channel, gate metal or fixed charge, and the layer was put at the interface by hand. The potentials have no explicit long-range electrostatics. PET-MAD's energies favour large dipoles more than r²SCAN's do, so it probably exaggerates differences between layers. The slab's free faces can set its gap. The melt's height is fixed by an assumed volume for each oxide, which the added thickness mostly repeats.", "note": "This is one small glass. Its step scatters from glass to glass by 0.6 to 1.2 V, depending on the layer, so only the mean of many is a prediction. A state's shares are as our DFT code divides it among the atoms, and another division would give other shares.", "caution": "Some of these results are doubtful; see the notes after them.", "zero_of_the_shifts": "The blank only adds HfO₂ to HfO₂, which should shift nothing, yet its vacuum step lies 0.26 ± 0.05 V from that of the stack with no layer, for an unknown cause. So the zero of these shifts is unsure by about that much, and those from the blank were mostly more negative than the measured ones.", "threshold_shift_of_all_cells_V": {"mean": -0.484, "standard_error": 0.085, "cells": 127, "mean_from_the_stack_with_no_layer": -0.223}, "r2SCAN": {"vacuum_step_hafnia_less_silica_eV": -0.474, "slab_gap_eV": 3.963, "highest_filled_state_shares": {"Si": 0.0, "O": 0.93, "Hf": 0.03, "Pr": 0.03, "P": 0.0}, "lowest_empty_state_shares": {"Si": 0.0, "O": 0.43, "Hf": 0.56, "Pr": 0.01, "P": 0.0}, "threshold_shift_V": -0.792, "largest_force_left_eV_per_angstrom": 0.107, "dopants": {"P": {"effective_coordination_number": 3.96, "oxygen_bond_angstrom": 1.538, "share_of_its_oxygens_on_Si": 0.38, "share_of_its_oxygens_on_Hf": 0.25}, "Pr": {"effective_coordination_number": 5.81, "oxygen_bond_angstrom": 2.437, "share_of_its_oxygens_on_Si": 0.34, "share_of_its_oxygens_on_Hf": 0.59}}, "Si_O_Si_bridges": 43, "oxygens_on_one_Si": 11, "O_O_bonds": 0}, "structure_from_the_learned_potentials": {"cell_angstrom": [10.5, 10.5, 30.0], "elements": "Si O Si O O O O O O Si O O Si O O O Si O O O Si O O O Si O O O O O Si O Si Si Si Si Si Si O O O O O Si Si O O O Si O O Si O Si Si O O Si O Si O O O O Si O O O O O Si O O O O Hf O O O O Hf O O Hf O Hf Hf O O O O O Hf O Hf O Hf O Hf Hf Hf O Hf O Hf O Hf O Hf O O Hf O O Hf O Hf O O O O O O Hf Hf Hf Hf O O O O Hf O O O O O O O O O Hf O O Pr O Pr O O Pr O O O P O O O O O Pr Pr Pr O P O O", "tags": "1101011001111011100000001111101011110001110010010010100110011011100100011222211212221212111121121112121222112221121122111211122112222222111122121111111111111111111111", "positions_angstrom": [[10.112, 2.537, 14.061], [7.183, 7.04, 16.447], [9.562, 9.841, 6.73], [0.846, 8.395, 12.123], [8.583, 8.67, 6.121], [10.445, 2.742, 12.434], [2.606, 2.267, 11.993], [3.155, 3.699, 8.285], [9.185, 4.072, 6.025], [3.108, 5.419, 11.639], [3.31, 0.538, 10.008], [9.564, 10.392, 11.576], [7.805, 8.32, 9.915], [2.905, 9.26, 8.017], [3.135, 8.554, 10.779], [5.981, 3.449, 10.337], [2.625, 9.589, 9.609], [1.441, 1.63, 7.72], [7.373, 2.01, 6.204], [2.531, 6.176, 7.734], [7.741, 3.559, 6.656], [5.068, 5.57, 8.014], [2.299, 7.861, 5.794], [6.284, 1.317, 8.476], [3.328, 0.888, 11.589], [1.137, 2.92, 9.981], [9.427, 8.248, 10.111], [4.314, 4.494, 12.209], [9.582, 7.045, 15.374], [8.574, 0.166, 7.746], [8.1, 7.712, 15.274], [7.752, 3.458, 8.311], [2.534, 8.57, 12.409], [6.967, 2.524, 9.39], [5.832, 4.04, 11.857], [8.075, 0.42, 11.22], [7.122, 0.737, 7.219], [2.515, 6.272, 6.117], [0.587, 4.054, 7.74], [2.584, 10.301, 12.478], [4.919, 1.003, 12.003], [3.425, 5.647, 10.099], [2.121, 0.061, 5.816], [1.067, 1.28, 6.151], [7.653, 6.593, 12.4], [4.037, 5.784, 5.64], [10.129, 0.573, 5.817], [1.026, 9.77, 9.881], [3.575, 5.255, 8.569], [0.416, 9.106, 7.241], [6.737, 5.246, 12.329], [7.108, 8.424, 6.82], [9.179, 6.225, 12.36], [5.492, 5.781, 6.454], [1.964, 9.177, 6.691], [7.325, 9.825, 10.312], [2.929, 8.567, 14.031], [1.657, 3.068, 8.456], [7.347, 8.009, 8.38], [1.269, 3.077, 11.573], [7.14, 7.374, 11.044], [6.373, 9.893, 6.661], [2.888, 6.749, 12.505], [1.686, 4.634, 11.892], [10.479, 9.167, 10.952], [0.985, 2.749, 5.442], [1.237, 5.369, 5.569], [8.001, 1.842, 10.453], [6.233, 7.219, 6.188], [6.572, 4.59, 6.128], [0.334, 4.105, 6.139], [7.292, 7.363, 13.821], [7.812, 4.832, 20.132], [2.387, 8.164, 22.737], [0.624, 3.231, 24.552], [4.136, 7.051, 23.024], [5.882, 5.644, 22.538], [9.165, 10.352, 19.651], [2.369, 7.121, 19.01], [7.64, 0.424, 24.489], [5.74, 8.701, 20.491], [4.132, 3.235, 24.551], [0.631, 0.422, 24.495], [4.13, 1.8, 23.026], [8.66, 2.076, 14.699], [0.636, 7.048, 23.031], [9.423, 3.729, 20.649], [7.628, 3.234, 24.548], [7.634, 2.325, 20.932], [0.554, 9.596, 16.133], [7.952, 1.157, 17.159], [6.06, 2.354, 18.873], [9.379, 4.384, 24.126], [4.422, 2.362, 17.133], [5.927, 3.758, 20.271], [2.375, 0.387, 22.541], [9.473, 8.464, 20.324], [3.866, 9.811, 20.216], [9.454, 0.394, 15.864], [2.378, 4.383, 24.126], [0.498, 0.982, 19.205], [5.88, 2.915, 22.731], [2.374, 8.417, 20.471], [4.129, 5.675, 24.492], [0.626, 1.797, 23.024], [4.142, 8.483, 24.552], [7.563, 6.107, 18.211], [0.588, 7.5, 21.017], [5.881, 4.385, 24.12], [7.636, 8.484, 24.55], [5.887, 8.167, 22.729], [4.213, 6.226, 18.775], [4.215, 2.178, 20.848], [9.379, 5.644, 22.545], [2.425, 3.412, 20.517], [0.249, 1.419, 17.254], [9.389, 9.636, 24.121], [9.39, 8.165, 22.737], [0.7, 4.409, 19.906], [6.181, 10.323, 19.348], [7.64, 8.047, 20.989], [0.641, 8.48, 24.558], [5.86, 4.883, 18.43], [4.248, 0.91, 18.946], [7.708, 1.153, 19.166], [7.632, 1.8, 23.02], [5.889, 9.633, 24.121], [9.417, 2.513, 19.071], [2.339, 1.979, 19.092], [5.884, 0.391, 22.538], [7.627, 5.676, 24.498], [7.636, 7.05, 23.025], [4.133, 0.424, 24.494], [2.377, 2.912, 22.74], [9.385, 0.39, 22.534], [2.372, 5.639, 22.542], [4.031, 4.644, 20.27], [3.369, 10.42, 17.506], [4.116, 7.139, 17.046], [5.962, 7.359, 19.061], [0.63, 5.672, 24.502], [2.388, 9.633, 24.126], [4.166, 7.35, 20.9], [9.378, 2.918, 22.732], [4.054, 6.669, 15.016], [4.531, 4.296, 15.664], [0.447, 6.117, 13.737], [0.611, 2.079, 20.982], [9.225, 7.315, 18.728], [0.864, 7.658, 17.161], [10.482, 3.94, 14.765], [7.247, 0.581, 12.65], [6.261, 2.861, 12.924], [5.966, 1.337, 13.111], [5.535, 1.086, 14.502], [8.302, 9.324, 15.398], [1.004, 9.542, 19.45], [2.339, 2.935, 15.923], [1.782, 6.234, 15.635], [2.493, 0.308, 15.487], [6.764, 3.048, 16.395], [0.312, 3.806, 17.146], [8.441, 4.55, 17.249], [3.565, 3.541, 16.619], [0.425, 1.202, 14.524], [3.037, 4.487, 17.735]]}, "structure_after_r2SCAN": {"cell_angstrom": [10.5, 10.5, 30.0], "elements": "Si O Si O O O O O O Si O O Si O O O Si O O O Si O O O Si O O O O O Si O Si Si Si Si Si Si O O O O O Si Si O O O Si O O Si O Si Si O O Si O Si O O O O Si O O O O O Si O O O O Hf O O O O Hf O O Hf O Hf Hf O O O O O Hf O Hf O Hf O Hf Hf Hf O Hf O Hf O Hf O Hf O O Hf O O Hf O Hf O O O O O O Hf Hf Hf Hf O O O O Hf O O O O O O O O O Hf O O Pr O Pr O O Pr O O O P O O O O O Pr Pr Pr O P O O", "tags": "1101011001111011100000001111101011110001110010010010100110011011100100011222211212221212111121121112121222112221121122111211122112222222111122121111111111111111111111", "positions_angstrom": [[10.289, 2.579, 13.876], [7.593, 7.056, 16.253], [9.562, 9.841, 6.73], [0.918, 8.416, 12.11], [8.583, 8.67, 6.121], [10.497, 2.797, 12.254], [2.738, 2.331, 11.9], [3.155, 3.699, 8.285], [9.185, 4.072, 6.025], [3.216, 5.458, 11.602], [3.24, 0.598, 9.883], [9.572, 10.351, 11.582], [7.836, 8.229, 9.916], [2.905, 9.26, 8.017], [3.203, 8.61, 10.73], [6.025, 3.423, 10.368], [2.615, 9.613, 9.578], [1.441, 1.63, 7.72], [7.373, 2.01, 6.204], [2.531, 6.176, 7.734], [7.741, 3.559, 6.656], [5.068, 5.57, 8.014], [2.299, 7.861, 5.794], [6.284, 1.317, 8.476], [3.362, 0.916, 11.459], [1.148, 2.903, 9.948], [9.461, 8.218, 10.104], [4.468, 4.643, 12.221], [9.916, 7.126, 15.149], [8.574, 0.166, 7.746], [8.415, 7.737, 15.042], [7.752, 3.458, 8.311], [2.616, 8.63, 12.345], [6.99, 2.503, 9.398], [5.925, 3.981, 11.904], [8.074, 0.346, 11.22], [7.122, 0.737, 7.219], [2.515, 6.272, 6.117], [0.587, 4.054, 7.74], [2.608, 10.368, 12.389], [4.988, 0.942, 11.701], [3.511, 5.702, 10.074], [2.121, 0.061, 5.816], [1.067, 1.28, 6.151], [7.885, 6.414, 12.278], [4.037, 5.784, 5.64], [10.129, 0.573, 5.817], [1.022, 9.753, 9.858], [3.575, 5.255, 8.569], [0.416, 9.106, 7.241], [6.988, 5.041, 12.404], [7.108, 8.424, 6.82], [9.404, 6.058, 12.126], [5.492, 5.781, 6.454], [1.964, 9.177, 6.691], [7.323, 9.706, 10.369], [3.169, 8.626, 13.896], [1.657, 3.068, 8.456], [7.347, 8.009, 8.38], [1.369, 3.107, 11.506], [7.229, 7.143, 10.946], [6.373, 9.893, 6.661], [2.911, 6.785, 12.43], [1.816, 4.647, 11.803], [10.5, 9.148, 10.95], [0.985, 2.749, 5.442], [1.237, 5.369, 5.569], [8.01, 1.759, 10.429], [6.233, 7.219, 6.188], [6.572, 4.59, 6.128], [0.334, 4.105, 6.139], [7.593, 7.29, 13.639], [8.295, 4.758, 19.813], [2.888, 8.046, 22.338], [1.125, 3.113, 24.153], [4.637, 6.933, 22.625], [6.382, 5.526, 22.139], [9.667, 10.297, 19.256], [2.844, 7.057, 18.616], [8.141, 0.306, 24.09], [6.216, 8.642, 20.13], [4.633, 3.117, 24.152], [1.131, 0.304, 24.096], [4.631, 1.682, 22.627], [8.846, 2.176, 14.498], [1.137, 6.93, 22.632], [9.92, 3.632, 20.274], [8.129, 3.116, 24.149], [8.142, 2.242, 20.57], [0.836, 9.585, 15.847], [8.38, 1.123, 16.859], [6.567, 2.313, 18.528], [9.879, 4.265, 23.726], [4.924, 2.328, 16.784], [6.422, 3.698, 19.932], [2.875, 0.269, 22.142], [9.98, 8.448, 20.008], [4.352, 9.734, 19.834], [9.779, 0.359, 15.558], [2.879, 4.265, 23.727], [0.992, 0.922, 18.789], [6.381, 2.797, 22.332], [2.862, 8.337, 20.078], [4.629, 5.556, 24.093], [1.127, 1.679, 22.624], [4.643, 8.365, 24.153], [8.076, 6.099, 17.946], [1.088, 7.423, 20.636], [6.382, 4.266, 23.721], [8.136, 8.365, 24.151], [6.387, 8.049, 22.33], [4.7, 6.166, 18.399], [4.695, 2.082, 20.474], [9.88, 5.525, 22.146], [2.931, 3.333, 20.155], [0.77, 1.415, 16.866], [9.89, 9.518, 23.722], [9.89, 8.047, 22.338], [1.196, 4.324, 19.524], [6.658, 10.246, 18.97], [8.139, 7.994, 20.608], [1.142, 8.362, 24.159], [6.38, 4.82, 18.059], [4.717, 0.83, 18.551], [8.178, 1.068, 18.832], [8.132, 1.681, 22.62], [6.39, 9.515, 23.722], [9.91, 2.445, 18.691], [2.823, 1.937, 18.709], [6.384, 0.273, 22.139], [8.128, 5.558, 24.098], [8.137, 6.932, 22.626], [4.634, 0.306, 24.095], [2.878, 2.793, 22.341], [9.885, 0.272, 22.135], [2.873, 5.521, 22.143], [4.535, 4.556, 19.904], [3.766, 10.382, 17.174], [4.655, 7.116, 16.723], [6.445, 7.274, 18.753], [1.131, 5.554, 24.103], [2.888, 9.515, 23.727], [4.639, 7.272, 20.518], [9.879, 2.8, 22.333], [4.273, 6.596, 14.721], [5.015, 4.283, 15.323], [0.651, 6.085, 13.585], [1.106, 1.986, 20.592], [9.751, 7.297, 18.405], [1.192, 7.666, 16.918], [10.823, 3.933, 14.564], [7.226, 0.517, 12.633], [6.137, 2.728, 12.951], [5.869, 1.187, 12.968], [5.23, 0.762, 14.225], [8.568, 9.351, 15.052], [1.473, 9.461, 19.063], [2.842, 2.896, 15.534], [2.099, 6.119, 15.459], [2.766, 0.359, 15.188], [7.253, 3.158, 16.233], [0.9, 3.804, 16.883], [9.002, 4.588, 16.98], [4.066, 3.486, 16.253], [0.62, 1.217, 14.204], [3.52, 4.418, 17.375]]}, "notes_on_the_results": {"known_limit": "Where our DFT code holds a lanthanide's 4f shell in the core, it uses pslibrary's PAW files with an added f projector. That projector was set by agreement with VASP, so a repeat in VASP isn't wholly independent. "}, "run_times": ["melt and quench of 2 cells with the learned potential PET-MAD, 64 runs (166 atoms): 2,110 to 5,185 s each on 4 vCPUs (AMD EPYC, Intel Xeon).", "r²SCAN relaxation in our DFT code, 127 runs (166 atoms): 153 to 1,042 s each on 16 vCPUs (AMD EPYC, Intel Xeon).", "HSE06 single point in our DFT code, 4 runs (166 atoms): 473 to 722 s each on 16 vCPUs (AMD EPYC)."]}